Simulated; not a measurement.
{"step": "H in the O vacancy → the vacancy + H on a nearby anion, in a cell of charge +1", "site": "a vacancy of O", "place": "1.4 Å into the amorphous Al₂O₃ from interface 2, amorphous In₃GaZn₂O₈ over amorphous Al₂O₃", "stack": "amorphous Al₂O₃ on amorphous In₃GaZn₂O₈", "series": ["the reactions of one O vacancy (at O194, a vacancy of O) in a stack of amorphous Al₂O₃ on amorphous In₃GaZn₂O₈, by the reagent", "the step H in the O vacancy → the vacancy + H on a nearby anion, in a cell of charge +1, at the O vacancy of amorphous Al₂O₃ in a stack of amorphous Al₂O₃ on amorphous In₃GaZn₂O₈, by its depth at interface 2, amorphous In₃GaZn₂O₈ over amorphous Al₂O₃", "H in the O vacancy → the vacancy + H on a nearby anion, in a cell of charge +1, at the vacancy that O194 leaves in a stack of amorphous Al₂O₃ on amorphous InGa₃Zn₂O₈, and in stacks made from the same glass, by the channel's share of In among In and Ga"], "model": "The clean cell has 270 atoms and is 11.0 × 11.0 Å in the plane. It repeats 15 Å of amorphous In₃GaZn₂O₈ and 12 Å of amorphous Al₂O₃, with no vacuum. The periodic stack has 15 Å of amorphous In₃GaZn₂O₈ and 12 Å of amorphous Al₂O₃, with two abrupt interfaces and no hydrogen. Both glasses were melted and quenched together, with walls to keep their cations from mixing, on the learned potential NEP89, and then annealed on the learned potential PET-MAD, while a restraint kept the layers from polarising along the normal. This one was chosen from 8 that r²SCAN relaxed, by their energies, gaps, built-in fields and odd coordinations. It was quenched as InGaZnO₄, and In then replaced half of the Ga, evenly in depth and on the sites with more neighbours. r²SCAN aged it by keeping whichever of 882 local disturbances lowered it, and relaxed its atoms and its period at a fixed area. The glass rearranged on that replacement, with atoms moving by up to 2.1 Å, so a site may have other neighbours than in the InGaZnO₄ stack. It is one model of many possible local structures.", "method": "Plane-wave PAW DFT in our DFT code, with waves that fade out about a cutoff of 510 eV and end at 561, the one k-point (¼, ¼, ¼) and 0.01 eV of Gaussian smearing. A model of springs sketched routes for this step, with its possible partners and the sides from which they meet. A learned potential followed those, and proposed 4 routes. The meta-GGA r²SCAN took a single point at each one's top, and relaxed the ends of each, with all atoms free in a fixed lattice. It ran a climbing-image nudged elastic band of five inner images on 2 of them, and the one with about the lowest top is given, with a preference for the named bonds and for low ends. The screened hybrid HSE06 then relaxed that route's ends and band again. The values in the double range-separated hybrid HISS are single points on HSE06's structures. A charge's periodic images are removed by this study's own solution of Komsa and Pasquarello's model for layered dielectrics. A band edge is the bulk's in the same functional, lined up by the potential in its layer. Every functional's start, top and end were solved with a search for lower electronic states. This is one step at one site of one model, and another mechanism can be lower. The energies have no vibrations, tunnelling or temperature.", "known_errors": "Against 10 measured activation energies of H₂'s reaction with dangling bonds and of the H's loss, with zero-point terms, HSE06 was 0.35 eV off on average (16% of their size). That missed our marks, but beat predicting no change between like cases. The others' mean misses were: HISS 0.36 eV (17%), r²SCAN 0.39 eV (18%). At the Si and Ge of a channel, its barriers counted from H₂ in the gas were on average 0.33 eV too low (21%), and its energies to free an H atom 0.48 eV too high (18%). Some of the measured barriers count from H₂ dissolved in the oxide, which could move that first error by 0.1 eV (6%) either way. Those are all in Si, SiGe, SiC or SiO₂, and no other material's, passivant's or step's energy was checked. In 162 cases drawn at random, a wider search from another seed found a top over 0.1 eV lower in r²SCAN for 11, by up to 1.05 eV (65% of its barrier). In 124 cases, VASP's r²SCAN barrier on the same structures differed by 0.01 eV on average (0.9%).", "notes": ["In r²SCAN another route's end, with the products placed otherwise, lies 0.50 eV under this one's, so the barrier from there is that much higher."], "conventions": "The reaction energy is the end's less the start's. Each is this route's own local minimum, with the reactants or the products side by side, and their lowest form can lie well under it. Atoms keep their numbers in the clean stack, but for added ones and the site's own H, which follow those, and z runs across the layers. Each near atom is given in one periodic image, so a bond may cross the cell's edge. An IAO charge is an atom's charge in our DFT code's intrinsic atomic orbitals. This thin cell's gap is wider than the bulk's, so it can hold a carrier on atoms that it would leave in a thick layer.", "bonds_in_HSE06": {"broken": ["Zn46–O77", "Zn46–O128", "Al160–H271", "Al177–H271"], "formed": ["Zn46–O136", "O89–H271", "Al160–Al177", "Al160–Al181"]}, "barrier_eV": {"HSE06": 1.98, "HISS": 2.22, "r²SCAN": 2.01}, "reverse_barrier_eV": {"HSE06": 0.74, "HISS": 0.77, "r²SCAN": 0.6}, "reaction_energy_eV": {"HSE06": 1.24, "HISS": 1.46, "r²SCAN": 1.41}, "agreement_of_the_functionals": {"spread_of_the_barrier": "0.24 eV, or 12% of HSE06's barrier", "all_give_the_reaction_energy_one_sign": true}, "paths": {"HSE06": {"distance_along_it_angstrom": [0.0, 0.57, 1.24, 1.83, 2.5, 3.25, 3.87], "uncorrected_energy_eV": [0.0, 0.04, 0.72, 1.98, 1.45, 1.25, 1.22], "lengths_angstrom": {"Zn46–O77": [2.13, 2.12, 2.13, 2.12, 2.13, 2.22, 2.71], "Zn46–O128": [2.24, 2.26, 2.28, 2.29, 2.35, 2.79, 3.31], "Zn46–O136": [3.04, 3.04, 3.03, 3.03, 3.01, 2.75, 2.23], "O89–H271": [2.56, 2.46, 1.95, 1.25, 0.98, 1.0, 1.01], "Al160–Al177": [3.27, 3.21, 3.15, 3.01, 2.83, 2.75, 2.76], "Al160–Al181": [3.14, 3.2, 3.18, 3.08, 2.89, 2.74, 2.69], "Al160–H271": [1.88, 1.93, 1.99, 1.85, 2.13, 2.39, 2.42], "Al177–H271": [1.88, 1.8, 1.83, 2.15, 2.54, 2.8, 2.85]}}, "r²SCAN": {"distance_along_it_angstrom": [0.0, 0.74, 1.58, 2.07, 2.6, 3.13, 3.61], "uncorrected_energy_eV": [0.0, 0.32, 2.01, 1.67, 1.48, 1.41, 1.39], "lengths_angstrom": {"Zn46–O77": [2.14, 2.14, 2.14, 2.14, 2.16, 2.27, 2.67], "Zn46–O128": [2.23, 2.25, 2.26, 2.29, 2.44, 2.87, 3.28], "Zn46–O136": [3.02, 3.03, 3.02, 3.01, 2.94, 2.66, 2.25], "O89–H271": [2.56, 2.19, 1.24, 0.99, 0.99, 1.01, 1.02], "Al160–Al177": [3.24, 3.17, 3.0, 2.86, 2.78, 2.76, 2.77], "Al160–Al181": [3.18, 3.22, 3.09, 2.95, 2.83, 2.75, 2.71], "Al160–H271": [1.89, 1.98, 1.85, 2.06, 2.31, 2.39, 2.41], "Al177–H271": [1.85, 1.77, 2.16, 2.46, 2.7, 2.8, 2.83]}}}, "hydrogen's_vibrations_in_r²SCAN": {"moving_atoms_with_all_others_held": ["H271"], "harmonic_modes_per_cm": {"start": [781, 1051, 1368], "top": ["1221i", 1046, 1460], "end": [1090, 1129, 2628]}, "zero_point_energy_to_add_eV": {"barrier": {"H": -0.043, "D": -0.03}, "reverse_barrier": {"H": -0.145, "D": -0.103}, "reaction_energy": {"H": 0.102, "D": 0.072}}}, "rates": {"about": "Estimates as (kT/h) exp(−barrier/kT), with any zero-point term above, and with no entropy or tunnelling. They are for atoms that already lie as at that end, so the supply of a reactant isn't in them. A barrier under 0.15 eV has none, nor has a path with no top between its ends, or an end that is held or that lies over a dip. The isotope ratio is from the harmonic partition functions of the modes above. An error of 0.1 eV is a factor of 18 at 125 °C, and of 6 at 400 °C.", "forward at 125 °C": {"log10_per_second": {"HSE06": -11.6, "HISS": -14.6, "r²SCAN": -12.0}, "spread_in_decades": 3.0, "rate_over_that_with_D_for_every_moving_H": 1.6}, "forward at 400 °C": {"log10_per_second": {"HSE06": -1.4, "HISS": -3.2, "r²SCAN": -1.6}, "spread_in_decades": 1.8, "rate_over_that_with_D_for_every_moving_H": 1.5}, "reverse at 125 °C": {"log10_per_second": {"HSE06": 5.4, "HISS": 5.0, "r²SCAN": 7.2}, "spread_in_decades": 2.2, "rate_over_that_with_D_for_every_moving_H": 3.5}, "reverse at 400 °C": {"log10_per_second": {"HSE06": 8.7, "HISS": 8.5, "r²SCAN": 9.7}, "spread_in_decades": 1.2, "rate_over_that_with_D_for_every_moving_H": 2.2}}, "electrons_in_HSE06": {"gap of amorphous In₃GaZn₂O₈, eV": 2.26, "start": {"iao_charges": {"H271": -0.28, "Al177": 1.3, "Al181": 1.31, "Al160": 1.29, "O89": -0.85}}, "top": {"iao_charges": {"H271": 0.18, "Al177": 1.04, "Al181": 1.16, "Al160": 1.22, "O89": -0.8}, "localised orbitals over the valence edge of amorphous In₃GaZn₂O₈": [{"eV": 0.23, "spin": "both", "filling": 1.0, "largest_shares": {"H271": 0.23, "O89": 0.17, "Al177": 0.11, "Al181": 0.08}}, {"eV": 4.95, "spin": "both", "filling": 0.0, "largest_shares": {"Al160": 0.11, "H271": 0.08, "Al177": 0.04, "Al181": 0.03}}]}, "end": {"iao_charges": {"H271": 0.38, "Al177": 1.02, "Al181": 1.08, "Al160": 1.03, "O89": -0.75}, "localised orbitals over the valence edge of amorphous In₃GaZn₂O₈": [{"eV": 0.4, "spin": "both", "filling": 1.0, "largest_shares": {"Al177": 0.19, "Al160": 0.18, "Al181": 0.16, "O73": 0.1}}]}}, "ends_in_HSE06": {"start": [{"atom": "H271", "bonds_angstrom": {"Al160": 1.878, "Al177": 1.879}, "bond_angles_degrees": [120.7]}, {"atom": "Al177", "bonds_angstrom": {"O222": 1.699, "O214": 1.731, "O267": 1.762, "H271": 1.879}, "bond_angles_degrees": [87.7, 101.3, 105.8, 109.3, 116.1, 129.0]}, {"atom": "Al181", "bonds_angstrom": {"O114": 1.706, "O135": 1.711, "O208": 1.742}, "bond_angles_degrees": [107.8, 110.8, 129.9]}, {"atom": "Al160", "bonds_angstrom": {"O73": 1.666, "O89": 1.723, "O244": 1.76, "H271": 1.878}, "bond_angles_degrees": [90.3, 97.2, 112.6, 113.8, 118.9, 119.6]}, {"atom": "O89", "bonds_angstrom": {"Al160": 1.723, "Ga5": 1.902, "In9": 2.168}, "bond_angles_degrees": [101.3, 121.3, 137.3]}], "end": [{"atom": "H271", "bonds_angstrom": {"O89": 1.011}}, {"atom": "Al177", "bonds_angstrom": {"O222": 1.741, "O214": 1.767, "O267": 1.79, "Al160": 2.757}, "bond_angles_degrees": [79.2, 103.8, 107.3, 108.8, 123.3, 133.5]}, {"atom": "Al181", "bonds_angstrom": {"O114": 1.742, "O135": 1.745, "O208": 1.769, "Al160": 2.686}, "bond_angles_degrees": [90.1, 99.0, 104.1, 104.3, 116.8, 137.9]}, {"atom": "Al160", "bonds_angstrom": {"O73": 1.693, "O244": 1.776, "O89": 1.848, "Al181": 2.686, "Al177": 2.757}}, {"atom": "O89", "bonds_angstrom": {"H271": 1.011, "Al160": 1.848, "Ga5": 2.008}, "bond_angles_degrees": [102.7, 112.0, 118.8]}]}, "near_atoms_in_HSE06_angstrom": {"start": {"H271": [-0.01, 0.94, -0.79], "O89": [-0.71, -1.33, 0.15], "Al160": [-1.0, -0.55, -1.36], "Al177": [1.8, 1.13, -1.27], "Al181": [-1.1, 2.08, 0.36], "O135": [-2.0, 0.96, 1.28], "Ga5": [-1.77, -0.95, 1.68], "O222": [2.14, -0.42, -1.89], "O93": [1.81, -1.37, 1.77], "O73": [-2.48, 0.21, -1.45], "O214": [2.66, 1.35, 0.21], "In9": [0.66, -2.81, 0.94], "O244": [-0.42, -1.49, -2.73], "O114": [0.11, 3.19, 0.85], "O267": [1.34, 2.59, -2.13], "O97": [1.74, -2.95, -0.99], "O208": [-2.18, 2.82, -0.79], "Zn48": [0.94, -0.69, 3.37], "O121": [-1.0, -0.65, 3.38], "Al165": [1.23, -2.26, -2.63], "O96": [-1.56, -3.09, 1.63], "Al158": [-0.06, 3.27, -2.97], "Al143": [-1.97, -3.92, 0.01], "Al161": [-1.47, -1.68, -4.26], "O255": [-3.25, -1.73, -3.32], "O128": [1.47, -4.25, 2.26], "Zn46": [0.05, 5.09, 1.77], "O77": [1.34, 4.12, 3.16], "O136": [-2.52, 5.4, 0.19]}, "top, those over 0.1 Å from the start": {"H271": [0.0, 0.0, 0.0], "O89": [-0.55, -1.11, 0.18], "Al177": [1.54, 1.0, -1.1], "Al181": [-1.02, 2.0, 0.32], "O73": [-2.55, 0.13, -1.4], "O267": [1.28, 2.49, -2.08], "O96": [-1.5, -3.01, 1.54]}, "end, those over 0.1 Å from the start": {"H271": [0.39, -0.86, 0.62], "O89": [-0.49, -1.18, 0.23], "Al160": [-0.84, -0.37, -1.4], "Al177": [1.51, 1.05, -1.16], "Al181": [-1.04, 1.82, 0.14], "O93": [1.61, -1.27, 1.63], "O73": [-2.47, 0.1, -1.31], "In9": [0.75, -3.08, 1.09], "O114": [0.02, 3.05, 0.77], "O208": [-2.23, 2.72, -0.81], "O96": [-1.49, -3.08, 1.56], "O128": [1.74, -4.22, 2.43], "Zn46": [-0.66, 4.72, 1.42], "O136": [-2.44, 5.3, 0.22]}}, "other_routes_in_r²SCAN": ["Its top lies 0.05 eV over the given one's."], "run_times": ["r²SCAN relaxation in our DFT code (270 atoms): 64 s on 16 vCPUs (AMD EPYC).", "r²SCAN single point with a search for lower states in our DFT code, 4 runs (270 atoms): 129 to 275 s each on 16 vCPUs (AMD EPYC, Intel Xeon).", "sketches of the reaction's routes from a model of springs: 5 s on 2 vCPUs (AMD EPYC).", "searches for saddles and their ends with a learned potential, and not DFT (270 atoms): 49 s on one shared H100.", "r²SCAN single point in our DFT code, 4 runs (270 atoms): 38 to 70 s each on 16 vCPUs (AMD EPYC, Intel Xeon).", "r²SCAN relaxation of a reaction's end in our DFT code, 8 runs (270 atoms): 113 to 393 s each on 16 vCPUs (AMD EPYC, Intel Xeon).", "r²SCAN elastic band in our DFT code, 2 runs (270 atoms): 598 to 1,048 s each on 16 vCPUs (AMD EPYC).", "HSE06 relaxation in our DFT code (270 atoms): 32 s on one H200.", "HSE06 single point with a search for lower states in our DFT code (270 atoms): 598 s on 32 vCPUs (AMD EPYC).", "HSE06 relaxation of a reaction's end in our DFT code, 2 runs (270 atoms): 16 to 24 s each on one H200.", "HSE06 elastic band in our DFT code (270 atoms): 96 s on one H200.", "HSE06 single point with a search for lower states in our DFT code, 3 runs (270 atoms): 43 to 48 s each on one H200.", "HISS single point with a search for lower states in our DFT code, 3 runs (270 atoms): 54 to 56 s each on one H200.", "HISS single point with a search for lower states in our DFT code (270 atoms): 909 s on 32 vCPUs (Intel Xeon).", "r²SCAN displacements of hydrogen in our DFT code, 3 runs (270 atoms): 217 to 436 s each on 16 vCPUs (AMD EPYC, Intel Xeon)."]}